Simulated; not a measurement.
{"defect": "P in place of Si", "passivant": "H", "place": "7.7 Å into the Si from interface 1, Si(001) under SiO₂", "stack": "SiO₂ on Si(001) (model 3)", "series": ["H beside P on the Si site of Si in a stack of SiO₂ on Si(001) (model 3), by its depth at interface 1, Si(001) under SiO₂"], "model": "The clean cell has 208 atoms and is 10.9 × 10.9 Å in the plane. It repeats 18 Å of Si and 12 Å of amorphous SiO₂, with no vacuum. In the plane the Si has r²SCAN's lattice constant (a = 5.444 Å). The film is one small, fully bonded network of about 2.2 g/cm³, which stands in for the glass. The channel's atoms with one, two and three bonds to O number 2, 5 and 2 at interface 1, and 2, 5 and 0 at interface 2. The cell is one of 48 networks that were annealed by switching bonds under a model of springs, with six H atoms on chosen sorts of site. The learned potential PET-MAD relaxed the lowest, and r²SCAN chose among eight for a low energy, a clean gap, a small field in the channel and a usual density. The cell was aged until 47 anneals and pushes with PET-MAD proposed nothing that r²SCAN put 0.01 eV lower. r²SCAN then relaxed its atoms and its period. A real interface has many local structures, and this is only one. The disorder of so small a cell leaves a built-in field of about 0.5 V/nm in the film, in HSE06, which shifts its levels with depth.", "method": "Plane-wave PAW DFT in our DFT code, with waves that fade out about a cutoff of 510 eV and end at 561, the one k-point (¼, ¼, ¼) and 0.01 eV of Gaussian smearing. The meta-GGA r²SCAN and the screened hybrid HSE06 each relaxed all the atoms, at a fixed lattice. The learned potential PET-MAD, which knows no charge, relaxed 46 starts of the bare defect and 84 with the passivant, and proposed their forms. Rough neutral single points, and then the relaxed states' orbitals, suggested which charges could be stable with the Fermi level between about -0.3 and 1.4 eV on HSE06's scale below. No charge past ±4 was tried, nor past ±2 in a cell that differs from the clean one only by an O atom or an added H. r²SCAN relaxed the likeliest forms, and any that were built by rule, with the charge +1, 0 or −1 when bare and +2, +1 or 0 with the passivant. In each charge that the bare defect or the passivated one held, it also relaxed any new form among the lowest two that another learned potential found from those forms and 32 or more distortions. For the bare and the passivated defect that search had two rounds, whose starts and forms are counted together, repeats included. The second had more and other distortions, and handed up to twice as many forms to r²SCAN. HSE06 relaxed the lowest of them, and further starts. Each charge's lowest state was then solved again with a free spin and a search for lower electronic states. A charge counts only if it stays at the defect, and its periodic images are removed by this study's own solution of Komsa and Pasquarello's model for layered dielectrics. The single points are only of the charges that HSE06 holds. So small a cell can't show a shallow level. A layer's band edges are calculated apart, in the same functional on a k-mesh, and lined up by the potential at its inner atoms. They are the bulk material's, and lack a thin layer's confinement, though a monolayer's are those of the lone sheet. A crystal's have r²SCAN's shift from spin–orbit coupling, which nothing else has, and a glass's lie in the tails of its bands. No energy has vibrations or temperature.", "known_errors": "Against 10 measured activation energies of H₂'s reaction with dangling bonds and of the H's loss, with zero-point terms, HSE06 was 0.35 eV off on average (16% of their size). That missed our marks, but beat predicting no change between like cases. The others' mean misses were: HISS 0.36 eV (17%), r²SCAN 0.39 eV (18%). At the Si and Ge of a channel, its barriers counted from H₂ in the gas were on average 0.33 eV too low (21%), and its energies to free an H atom 0.48 eV too high (18%). Some of the measured barriers count from H₂ dissolved in the oxide, which could move that first error by 0.1 eV (6%) either way. Those are all in Si, SiGe, SiC or SiO₂, and no other material's, passivant's or step's energy was checked. r²SCAN's anharmonic X–H stretches were on average 2.6% from 12 measured ones, some of them on free surfaces. That failed our check, as it did no better between like cases than predicting no change. Against 10 measured levels of dangling bonds at Si and SiC under SiO₂, HSE06 was 0.58 eV off on average (28% of the gap). That failed our check, as it did no better between like cases than predicting no change. On Si its +1/0 levels were on average 0.31 eV too low (28%), and its 0/−1 levels 0.13 eV too high (12%). On SiC those of a C adatom over a second-layer C, which may not be the measured centre, were 2.01 eV too high (62%). Against 46 measured levels of main-group defects in bulk crystals, placed in the middle of such stacks' channels, HSE06 gave a value for 43, and was 0.13 eV off on average (7% of the gap). That missed our marks, but beat predicting no change between like cases. Against 24 measured levels of transition metals placed likewise, HSE06 was 0.18 eV off on average (13% of the gap). That passed our check. Against 9 measured levels in insulators, which are less surely assigned, HSE06 gave a value for 7, and was 0.54 eV off on average (8% of the insulator's calculated gap), mostly too low. That missed our marks, but beat predicting no change between like cases. Against 36 measured valence offsets at insulators, HSE06 was 0.73 eV off on average (36% of their size), mostly too low. That missed our marks, but beat predicting no change between like cases. HSE06's isotropic hyperfine couplings were a median of 22% from 9 measured ones. That missed our marks, but beat predicting no change between like cases. This stack's HSE06 barrier for holes from Si into amorphous SiO₂, as a mean over its interfaces, is 0.69 eV (15%) under the median of 4 laboratories' measurements. This stack's HSE06 barrier for electrons from the valence edge of Si into amorphous SiO₂, as a mean over its interfaces, is 0.55 eV (13%) under the median of 2 laboratories' measurements. A 4×4 k-mesh moved r²SCAN's formation energies of seven defects by up to 0.03 eV (about 1%) in a stack on Si that is 12 Å wide, and a Si vacancy's by 0.18 eV (about 5%) in one of 11 Å. The search for forms had one round unless the method says two, and it can miss a lower one, above all in a glass. After one round, a harder search put some charge over 0.1 eV lower in r²SCAN in 18 of 70 random defects, by 0.55 eV on average (19% of those formation energies) and up to 1.3. After two, a third round did so in 8 of 50 others, by 0.47 eV on average (23% of those formation energies) and up to 1.0. A state with fewer than two unpaired electrons had our DFT code's light search for lower electronic states, and its standard one lowered none of 180 such states. In 139 defects, VASP's r²SCAN levels on the same structures differed by 0.02 eV on average (0.8% of the first layer's HSE06 gap). In 73 cases drawn at random, a wider search from another seed found a passivated form over 0.1 eV lower in r²SCAN for 21, by up to 3.44 eV (74% of its binding energy). In 69 cases, VASP's r²SCAN binding energy on the same structures differed by 0.03 eV on average (0.5%).", "notes": ["In HSE06's charge +2 and 0 the passivant isn't bonded to P209, as it is in the rest. A level between the two sorts moves the passivant, which may have a barrier.", "The lone interstitial: In HSE06's charge +1 it brings the new bonds Si55–H209 and Si64–H209. In HSE06's charge −1 it brings the new bond Si64–H209.", "Bare: In HSE06's charge 0 the unpaired carrier is diffuse, with 44% of its spin near the defect and at most 6% on any atom, and the level +1/0 lies near or past a band edge. So that may be a shallow state which this small cell confines, and whose depth it can't give.", "With the passivant: In charge +2 it lies 8.4 Å into the Si from interface 2, Si(001) under SiO₂."], "conventions": "Edges, levels and orbitals count from each functional's own valence edge of Si, where that layer comes nearest to the bare defect, though a lone interstitial inside that layer counts from the edge at its own place. A built-in field makes that edge vary with depth, which moves any energy that changes the charge. A binding energy is what it takes to remove the passivant, and a reaction energy is negative where passivation gives energy off. An energy at an edge or at mid-gap has the Fermi level there in Si, and each defect in its lowest held charge. Atoms keep their numbers in the clean stack, added ones follow those, and z runs across the layers. Each near atom is at its periodic image nearest the defect, so a bond may cross the cell's edge. An IAO charge is an atom's charge in our DFT code's intrinsic atomic orbitals.", "band_edges_eV": {"HSE06": {"Si": {"valence": 0.0, "conduction": 1.13}, "amorphous SiO₂": {"valence": -3.41, "conduction": 4.06}}, "HISS": {"Si": {"valence": 0.0, "conduction": 1.41}, "amorphous SiO₂": {"valence": -3.91, "conduction": 4.63}}, "TASK": {"Si": {"valence": 0.0, "conduction": 1.0}, "amorphous SiO₂": {"valence": -3.22, "conduction": 5.28}}, "r²SCAN": {"Si": {"valence": 0.0, "conduction": 0.76}, "amorphous SiO₂": {"valence": -2.83, "conduction": 3.53}}, "G₀W₀ from HSE06, in the bulk crystal, on HSE06's scale, with no like correction to the defect's levels": {"known_error": "G₀W₀'s edges aren't shown to be better than the hybrids'. It has no vertex terms or vibrations, its gap of Si is 1.41 eV, or 26% over the 1.12 measured at room temperature, and a start from r²SCAN made seven crystals' gaps 6 to 15% narrower.", "Si": {"valence": -0.55, "conduction": 0.86}}}, "binding_energy_eV": {"against a free H atom": {"with both in charge +1": {"HSE06": 0.67, "HISS": 0.6, "r²SCAN": 0.84}, "with both in charge 0": {"HSE06": 1.63, "HISS": 1.6}, "at the valence edge": {"HSE06": 1.08, "HISS": 1.21, "r²SCAN": 0.98}, "at mid-gap": {"HSE06": 1.11, "HISS": 0.92, "r²SCAN": 1.23}, "at the conduction edge": {"HSE06": 1.63, "HISS": 1.6, "r²SCAN": 1.61}}, "against interstitial H, as found at one place 8.3 Å into the Si": {"at the valence edge, where HSE06 gives that the charge +1": {"HSE06": -0.3, "r²SCAN": -0.28}, "at mid-gap, where HSE06 gives that the charge +1": {"HSE06": 0.29, "r²SCAN": 0.34}, "at the conduction edge, where HSE06 gives that the charge −1": {"HSE06": 0.63, "r²SCAN": 0.67}}}, "reaction_energy_at_mid-gap_eV": {"exchanging atoms with H₂ molecules": {"HSE06": 1.16, "HISS": 1.34, "r²SCAN": 1.1}}, "effect on the gap of Si": {"bare, it has a level in the gap that may be shallow, as in HSE06 its carrier is diffuse; with the passivant, it has a deep level in the gap": ["HSE06", "HISS"], "bare, it has the charge +1 across the gap, as a fixed charge or an ionised donor; with the passivant, it has a deep level in the gap": ["TASK", "r²SCAN"]}, "lowest_held_charges_as_the_Fermi_level_rises_through_that_gap": {"bare": {"HSE06": ["+1", "0"], "HISS": ["+1", "0"], "TASK": ["+1"], "r²SCAN": ["+1"]}, "passivated": {"HSE06": ["+2", "0"], "HISS": ["+2", "0"], "TASK": ["+2", "0"], "r²SCAN": ["+2", "0"]}}, "charge_transition_levels_eV": {"bare": {"+1/0": {"HSE06": 1.08, "HISS": 1.39}}, "passivated": {"+2/+1, which are never the lowest together in HSE06": {"HSE06": 0.41, "HISS": 0.62, "TASK": 0.13, "r²SCAN": 0.14}, "+2/0": {"HSE06": 0.27, "HISS": 0.5, "TASK": 0.05, "r²SCAN": 0.07}, "+1/0, which are never the lowest together in HSE06": {"HSE06": 0.13, "HISS": 0.38, "TASK": -0.02, "r²SCAN": -0.01}}}, "agreement_of_the_functionals": {"spread_of_the_binding_energy_at_mid-gap": "0.31 eV, or 28% of HSE06's binding energy", "all_give_the_reaction_with_the_elements_one_sign": true}, "bare_at_mid-gap_in_HSE06": [{"charge": "+1", "net_spin_moment_mu_B": 0, "atoms": [{"atom": "P209", "bonds_angstrom": {"Si72": 2.317, "Si71": 2.336, "Si56": 2.339, "Si55": 2.346}, "bond_angles_degrees": [107.6, 108.6, 109.3, 109.7, 109.8, 111.8], "iao_charge": -0.01}], "new_bonds_angstrom": {"Si55–P209": 2.35, "Si56–P209": 2.34, "Si71–P209": 2.34, "Si72–P209": 2.32}, "largest_move_of_a_host_atom_angstrom": {"within 5 Å": 0.02, "beyond": 0.04}, "included_correction_for_periodic_images_eV": 0.04}], "passivated_in_HSE06": [{"charge": "+2", "net_spin_moment_mu_B": 0, "atoms": [{"atom": "P209", "bonds_angstrom": {"Si72": 2.318, "Si55": 2.338, "Si56": 2.341, "Si71": 2.342}, "bond_angles_degrees": [107.4, 107.6, 109.3, 109.6, 110.0, 112.8], "iao_charge": -0.01}, {"atom": "H210", "bonds_angstrom": {"Si46": 1.576, "Si40": 1.593}, "bond_angles_degrees": [171.9], "iao_charge": -0.14}, {"atom": "Si40", "bonds_angstrom": {"H210": 1.593, "Si25": 2.316, "Si43": 2.321, "Si32": 2.342}, "bond_angles_degrees": [98.6, 101.0, 103.0, 113.5, 117.7, 118.4], "iao_charge": 0.24, "iao_charge_in_the_clean_stack": 0.0}, {"atom": "Si46", "bonds_angstrom": {"H210": 1.576, "Si54": 2.334, "Si55": 2.346, "Si37": 2.348}, "bond_angles_degrees": [99.1, 99.4, 106.3, 114.9, 116.4, 116.8], "iao_charge": 0.23, "iao_charge_in_the_clean_stack": 0.0}], "new_bonds_angstrom": {"Si40–H210": 1.59, "Si46–H210": 1.58, "Si55–P209": 2.34, "Si56–P209": 2.34, "Si71–P209": 2.34, "Si72–P209": 2.32}, "broken_bonds_angstrom": {"Si40–Si46": 3.16}, "largest_move_of_a_host_atom_angstrom": {"within 5 Å": 0.42, "beyond": 0.06}, "localised_orbitals": [{"eV": 0.56, "spin": "both", "filling": 0.0, "share_on_the_near_atoms": 0.52, "largest_shares": {"Si46": 0.12, "Si40": 0.11, "H210": 0.07, "Si55": 0.04}}], "included_correction_for_periodic_images_eV": 0.16}, {"charge": "+1", "net_spin_moment_mu_B": 1, "atoms": [{"atom": "P209", "bonds_angstrom": {"H210": 1.59, "Si56": 2.275, "Si72": 2.282, "Si71": 2.293}, "bond_angles_degrees": [99.9, 100.0, 103.1, 114.5, 117.0, 117.9], "iao_charge": 0.04}, {"atom": "H210", "bonds_angstrom": {"P209": 1.59, "Si55": 1.678}, "bond_angles_degrees": [177.7], "iao_charge": -0.06}, {"atom": "Si55", "bonds_angstrom": {"H210": 1.678, "Si61": 2.313, "Si46": 2.324, "Si47": 2.329}, "bond_angles_degrees": [98.5, 101.0, 103.1, 115.8, 116.9, 116.9], "iao_charge": 0.05, "iao_charge_in_the_clean_stack": 0.0}], "new_bonds_angstrom": {"Si55–H210": 1.68, "Si56–P209": 2.28, "Si71–P209": 2.29, "Si72–P209": 2.28, "P209–H210": 1.59}, "largest_move_of_a_host_atom_angstrom": {"within 5 Å": 0.43, "beyond": 0.06}, "hirshfeld_spins": {"P209": 0.27, "Si55": 0.26, "H210": 0.05}, "hyperfine_couplings_MHz": [{"atom": "P209", "isotope": "P-31", "isotropic": 465.1, "principal_values": [344.0, 345.5, 705.7]}, {"atom": "Si55", "isotope": "Si-29", "isotropic": -114.4, "principal_values": [-203.9, -69.8, -69.5]}, {"atom": "H210", "isotope": "H-1", "isotropic": -32.2, "principal_values": [-54.5, -54.4, 12.2]}, {"atom": "Si56", "isotope": "Si-29", "isotropic": 6.7, "principal_values": [5.9, 6.2, 7.9]}], "localised_orbitals": [{"eV": -0.36, "spin": "up", "filling": 1.0, "share_on_the_near_atoms": 0.59, "largest_shares": {"P209": 0.16, "Si55": 0.12, "H210": 0.1, "Si61": 0.03}}, {"eV": 0.59, "spin": "down", "filling": 0.0, "share_on_the_near_atoms": 0.68, "largest_shares": {"P209": 0.17, "Si55": 0.16, "H210": 0.11}}], "included_correction_for_periodic_images_eV": 0.04}, {"charge": "0", "net_spin_moment_mu_B": 0, "atoms": [{"atom": "P209", "bonds_angstrom": {"Si56": 2.296, "Si72": 2.301, "Si71": 2.308, "Si55": 2.385}, "bond_angles_degrees": [95.6, 108.4, 111.1, 111.9, 112.5, 115.9], "iao_charge": -0.06}, {"atom": "H210", "bonds_angstrom": {"Si55": 1.623}, "iao_charge": -0.22}], "new_bonds_angstrom": {"Si55–P209": 2.39, "Si55–H210": 1.62, "Si56–P209": 2.3, "Si71–P209": 2.31, "Si72–P209": 2.3}, "largest_move_of_a_host_atom_angstrom": {"within 5 Å": 0.34, "beyond": 0.08}, "included_correction_for_periodic_images_eV": 0.0, "near_atoms_angstrom": {"P209": [0.13, -1.24, 0.03], "H210": [-0.13, 1.24, -0.03], "Si55": [-1.09, 0.47, -1.09], "Si72": [1.38, 0.19, 1.33], "Si78": [-0.02, 1.54, 2.67], "Si71": [-1.22, -2.5, 1.42], "Si46": [0.12, 1.67, -2.71], "Si56": [1.48, -2.54, -1.29], "Si57": [2.8, 1.59, 0.04], "Si61": [-2.73, 1.71, 0.06], "Si54": [1.46, 2.99, -1.3], "Si69": [-1.36, 3.02, 1.44], "Si47": [-2.51, -1.0, -2.54], "Si43": [2.81, -1.12, -2.65], "Si75": [2.74, -1.2, 2.69], "Si62": [0.08, 4.32, 0.08], "Si63": [-2.61, -3.83, 0.04], "Si48": [0.09, -3.83, -2.67], "Si59": [2.84, -3.87, 0.07]}}], "hydrogen's_vibrations_in_r²SCAN": {"charge": "0", "stretches_with_only_that_bond's_atoms_moving_per_cm": [{"bond": "Si55–H210", "length_angstrom": 1.613, "with_H": {"harmonic": 1383}, "with_D": {"harmonic": 995, "anharmonic_fundamental": 920}}], "harmonic_modes_of_its_H_with_all_other_atoms_held_per_cm": [725, 932, 1365], "their_zero_point_energy_eV": {"H": 0.187, "D": 0.133}}, "higher_forms_with_the_passivant": {"charge +2": {"r²SCAN": [{"eV_higher": 0.1, "net_spin_moment_mu_B": 0, "new_bonds_angstrom": {"Si51–H210": 1.59, "Si55–P209": 2.35, "Si56–P209": 2.35, "Si57–H210": 1.58, "Si71–P209": 2.35, "Si72–P209": 2.32}, "broken_bonds_angstrom": {"Si51–Si57": 3.14}}, {"eV_higher": 0.15, "net_spin_moment_mu_B": 0, "new_bonds_angstrom": {"Si46–H210": 1.62, "Si55–P209": 2.32, "Si55–H210": 1.58, "Si56–P209": 2.35, "Si71–P209": 2.34, "Si72–P209": 2.33}, "broken_bonds_angstrom": {"Si46–Si55": 3.16}}, {"eV_higher": 0.5, "net_spin_moment_mu_B": 0, "new_bonds_angstrom": {"Si55–H210": 1.83, "Si56–P209": 2.31, "Si71–P209": 2.32, "Si72–P209": 2.3, "P209–H210": 1.47}}, {"eV_higher": 0.54, "net_spin_moment_mu_B": 0, "new_bonds_angstrom": {"Si55–P209": 2.32, "Si56–H210": 1.81, "Si71–P209": 2.32, "Si72–P209": 2.3, "P209–H210": 1.48}}, {"eV_higher": 0.76, "net_spin_moment_mu_B": 0, "new_bonds_angstrom": {"Si55–P209": 2.34, "Si56–P209": 2.33, "Si71–P209": 2.32, "Si72–H210": 1.77, "P209–H210": 1.48}}]}, "charge +1": {"HSE06": [{"eV_higher": 0.14, "net_spin_moment_mu_B": 1, "new_bonds_angstrom": {"Si40–H210": 1.6, "Si46–H210": 1.63, "Si55–P209": 2.34, "Si56–P209": 2.34, "Si71–P209": 2.34, "Si72–P209": 2.32}, "broken_bonds_angstrom": {"Si40–Si46": 3.24}}], "r²SCAN": [{"eV_higher": 0.06, "net_spin_moment_mu_B": 1, "new_bonds_angstrom": {"Si55–P209": 2.28, "Si56–H210": 1.67, "Si71–P209": 2.3, "Si72–P209": 2.28, "P209–H210": 1.59}}, {"eV_higher": 0.13, "net_spin_moment_mu_B": 1, "new_bonds_angstrom": {"Si40–H210": 1.61, "Si46–H210": 1.63, "Si55–P209": 2.35, "Si56–P209": 2.35, "Si71–P209": 2.34, "Si72–P209": 2.32}, "broken_bonds_angstrom": {"Si40–Si46": 3.24}}, {"eV_higher": 0.23, "net_spin_moment_mu_B": 1, "new_bonds_angstrom": {"Si51–H210": 1.62, "Si55–P209": 2.35, "Si56–P209": 2.35, "Si57–H210": 1.61, "Si71–P209": 2.34, "Si72–P209": 2.32}, "broken_bonds_angstrom": {"Si51–Si57": 3.23}}, {"eV_higher": 0.29, "net_spin_moment_mu_B": 1, "new_bonds_angstrom": {"Si55–P209": 2.36, "Si56–P209": 2.34, "Si71–P209": 2.34, "Si72–P209": 2.33, "Si78–H210": 1.64}}, {"eV_higher": 0.32, "net_spin_moment_mu_B": 1, "new_bonds_angstrom": {"Si55–P209": 2.29, "Si56–P209": 2.29, "Si71–P209": 2.29, "Si72–H210": 1.61, "P209–H210": 1.65}}, {"eV_higher": 0.4, "net_spin_moment_mu_B": 1, "new_bonds_angstrom": {"Si55–P209": 2.35, "Si56–P209": 2.35, "Si57–H210": 1.65, "Si71–P209": 2.34, "Si72–P209": 2.32}}, {"eV_higher": 0.47, "net_spin_moment_mu_B": 1, "new_bonds_angstrom": {"Si55–P209": 2.35, "Si56–P209": 2.34, "Si72–P209": 2.31, "P209–H210": 1.46}}]}, "charge 0": {"HSE06": [{"eV_higher": 0.18, "net_spin_moment_mu_B": 0, "new_bonds_angstrom": {"Si55–H210": 1.49, "Si56–P209": 2.24, "Si71–P209": 2.25, "Si72–P209": 2.25}}], "r²SCAN": [{"eV_higher": 0.13, "net_spin_moment_mu_B": 0, "new_bonds_angstrom": {"Si55–P209": 2.35, "Si55–H210": 1.65, "Si56–P209": 2.33, "Si71–P209": 2.31, "Si72–P209": 2.29}}, {"eV_higher": 0.26, "net_spin_moment_mu_B": 0, "new_bonds_angstrom": {"Si55–P209": 2.23, "Si56–H210": 1.52, "Si71–P209": 2.25, "Si72–P209": 2.24}}, {"eV_higher": 0.34, "net_spin_moment_mu_B": 0, "new_bonds_angstrom": {"Si46–H210": 1.71, "Si55–P209": 2.35, "Si56–P209": 2.34, "Si71–P209": 2.33, "Si72–P209": 2.31}}]}}, "run_times": ["r²SCAN relaxation in our DFT code, 73 runs (208 to 209 atoms): 37 to 1,043 s each on 16 vCPUs (AMD EPYC, AMD EPYC 9755, Intel Xeon, Intel Xeon 6975P-C, Intel Xeon Platinum 8259CL).", "search of the defect's forms with the learned potential PET-MAD, 6 runs (208 to 209 atoms): 206 to 327 s each on 16 vCPUs (Intel Xeon).", "r²SCAN single point with a search for lower states in our DFT code, 9 runs (208 to 209 atoms): 67 to 288 s each on 16 vCPUs (AMD EPYC, Intel Xeon, Intel Xeon 6975P-C).", "r²SCAN rough single points on the proposed forms in our DFT code, 13 runs (208 to 209 atoms): 24 to 159 s each on 16 vCPUs (AMD EPYC, Intel Xeon).", "relaxations with a learned potential, and not DFT, 14 runs (208 to 209 atoms): 3 to 12 s each on one shared H100.", "HSE06 relaxation in our DFT code (208 atoms): 17 s on one H200.", "HSE06 single point with a search for lower states in our DFT code (208 atoms): 27 s on one H200.", "HSE06 relaxation in our DFT code, 8 runs (208 to 209 atoms): 268 to 896 s each on 16 vCPUs (AMD EPYC, Intel Xeon, Intel Xeon 6975P-C, Intel Xeon Platinum 8488C).", "HSE06 single point with a search for lower states in our DFT code, 8 runs (208 to 209 atoms): 660 to 2,832 s each on 16 vCPUs (AMD EPYC, Intel Xeon).", "HISS single point with a search for lower states in our DFT code, 5 runs (208 to 209 atoms): 708 to 2,435 s each on 16 vCPUs (AMD EPYC, Intel Xeon).", "HISS single point with a search for lower states in our DFT code (208 atoms): 50 s on one H200.", "TASK single point with a search for lower states in our DFT code, 6 runs (208 to 209 atoms): 72 to 475 s each on 16 vCPUs (AMD EPYC, Intel Xeon).", "HSE06 relaxation in our DFT code, 5 runs (209 atoms): 12 to 20 s each on one H100.", "r²SCAN displacements of hydrogen in our DFT code (209 atoms): 825 s on 16 vCPUs (Intel Xeon)."]}